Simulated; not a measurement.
{"formula": "Ba2CaYSe4", "space_group": "P2/m", "property": "electric field gradients and quadrupole couplings", "method": {"name": "r²SCAN+rVV10", "program": "dft", "known_error": "In our tests on 74 crystals, 83 quadrupole couplings of various elements lay typically 10% from the measured ones, and within 25% four times in five, though small ones can be far off."}, "notes": ["The gradients are for atoms at rest. Vzz is the tensor's principal value of largest size. A coupling is the size of eQVzz/h, for the isotope's tabulated quadrupole moment Q (Stone, IAEA, INDC(NDS)-0833, 2021). A site's number counts its element's sites in the structure's order."], "caution": "Some of these results are doubtful; see the notes after them.", "structure": {"cell": {"a": 7.485, "b": 4.316, "c": 7.713, "beta": 108.83}, "sites": [["Ba", "1a", 0, 0, 0], ["Ba", "1e", 0.5, 0.5, 0], ["Ca", "1f", 0, 0.5, 0.5], ["Y", "1g", 0.5, 0, 0.5], ["Se", "2m", 0.2446, 0, 0.7167], ["Se", "2n", 0.2661, 0.5, 0.2846]], "relaxed_in": "r²SCAN+rVV10", "starting_structure": "a calculated one from the Alexandria database"}, "values": {"sites": {"Ba1": {"Vzz_1e21_V_per_m2": -5.03, "asymmetry": 0.13, "Vzz_axis": "at 49° to its shortest bond (to Se)", "isotope": "137Ba", "quadrupole_coupling_size_MHz": 28.7, "highest_NQR_line_MHz": 14.4}, "Ba2": {"Vzz_1e21_V_per_m2": -6.03, "asymmetry": 0.2, "Vzz_axis": "at 50° to its shortest bond (to Se)", "isotope": "137Ba", "quadrupole_coupling_size_MHz": 34.4, "highest_NQR_line_MHz": 17.3}, "Ca": {"Vzz_1e21_V_per_m2": 0.62, "asymmetry": 0.15, "isotope": "43Ca", "quadrupole_coupling_size_MHz": 0.609, "highest_NQR_line_MHz": 0.13}, "Y": {"Vzz_1e21_V_per_m2": 1.29, "asymmetry": 0.7}, "Se1": {"Vzz_1e21_V_per_m2": 2.47, "asymmetry": 0.05}, "Se2": {"Vzz_1e21_V_per_m2": -2.54, "asymmetry": 0.56}}}, "ground_state": {"method": "r²SCAN+rVV10", "program": "dft", "energy_above_hull_meV_per_atom": 24, "magnetic_order": "none"}, "notes_on_the_results": {"notes": ["At Ca, Y, Se1 and Se2, a coarser mesh of k-points may change the gradient by up to a quarter, or by 0.04 × 10²¹ V/m² where it is small."]}, "run_times": {"this_property": ["r²SCAN+rVV10 single point with electric field gradients, 2 runs (8 atoms): 18 s (864 k-points) and 38 s (1,760 k-points) on 16 vCPUs (AMD EPYC)."]}}